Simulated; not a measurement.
{"series": "recombinative desorption, as the site changes (reaction: Br* + H* → HBr(g); crystal: Ge; face: (001)-2×1; cover of the other sites: H)", "what_changes": "the site", "about": "These values are gathered from the members' own records, and the series may have further members that aren't given here. A pair of members is compared in the methods that have both. The methods disagree on it if two put it in opposite orders, each by more than any stated margin, and it's otherwise too close to tell if one is within that margin. Signs are counted likewise. A percentage is null where the mean size is within the margin. Agreement between methods doesn't show that they're right.", "quantities": [{"quantity": "the barrier from the lowest earlier minimum on the surface to the saddle, in eV", "methods_and_checks": [{"for": ["at facing atoms of two dimer rows (Ge–Br and Ge–H)"], "about": "Plane-wave PAW DFT on slabs in the DFT code, with no zero-point terms. A learned potential proposed the structures, r²SCAN+rVV10 converged them, and any other method is a single point on those. This sort of step missed our check against measurements. Against 6 measured barriers to the desorption of H₂ from Si, Ge and diamond, and of HCl and HBr from Ge, with zero-point terms added and the lowest of our mechanisms for each, r²SCAN+rVV10 was off by 0.33 eV on average (15% of their mean size), and too high in 4. On the same structures the error was 0.34 eV (15%) in HSE06-D3(BJ), 0.43 eV (19%) in rev-vdW-DF2, 0.49 eV (21%) in RPBE. Of 8 differences over 0.3 eV between those cases, r²SCAN+rVV10 had the right sign in 8, and was off by 0.63 eV (39%) on average. Most of the references rest on desorption peaks with an assumed prefactor, and are uncertain by about 15%. The largest misses, on diamond, are each for one mechanism. RPBE has no dispersion term, so can put a state that dispersion binds, as it does a large adsorbed molecule, far too high. The methods' agreement is therefore also counted without it."}, {"for": ["at neighbouring atoms of two dimers in one row (Ge–Br and Ge–H)", "at the two atoms of one dimer (Ge–Br and Ge–H)"], "about": "Plane-wave PAW DFT on slabs in the DFT code, with no zero-point terms. A learned potential proposed the structures, r²SCAN+rVV10 converged them, and any other method is a single point on those. This sort of step missed our check against measurements. Against 6 measured barriers to the desorption of H₂ from Si, Ge and diamond, and of HCl and HBr from Ge, with zero-point terms added and the lowest of our mechanisms for each, r²SCAN+rVV10 was off by 0.33 eV on average (15% of their mean size), and too high in 4. On the same structures the error was 0.34 eV (15%) in HSE06-D3(BJ), 0.43 eV (19%) in rev-vdW-DF2, 0.49 eV (21%) in RPBE. Of 8 differences over 0.3 eV between those cases, r²SCAN+rVV10 had the right sign in 8, and was off by 0.63 eV (39%) on average. Most of the references rest on desorption peaks with an assumed prefactor, and are uncertain by about 15%. The largest misses, on diamond, are each for one mechanism. RPBE has no dispersion term, so can put a state that dispersion binds, as it does a large adsorbed molecule, far too high. The methods' agreement is therefore also counted without it. A value “on a cluster” is a hybrid's on the slab, corrected to the named method on a cluster that is cut from it, and so isn't independent of that hybrid's."}], "members": [{"member": "at facing atoms of two dimer rows (Ge–Br and Ge–H)", "note": "Its own record lists a doubt.", "r²SCAN+rVV10": 2.27, "HSE06-D3(BJ)": 2.29, "rev-vdW-DF2": 2.09, "RPBE": 2.11}, {"member": "at neighbouring atoms of two dimers in one row (Ge–Br and Ge–H)", "note": "The path rises with no saddle."}, {"member": "at the two atoms of one dimer (Ge–Br and Ge–H)", "note": "Its own record lists a doubt. Its saddle is very loose, or another motion's.", "r²SCAN+rVV10": 1.98, "HSE06-D3(BJ)": 1.94, "rev-vdW-DF2": 1.6, "RPBE": 1.59, "ωB97M-V on a cluster": 1.96}], "agreement": {"margin": 0.03, "all methods but RPBE and ωB97M-V on a cluster": {"on_each_member's_sign": {"agree": 2, "disagree": 0}, "on_each_pair's_order": {"agree": 1, "disagree": 0}}, "all methods": {"on_each_member's_sign": {"agree": 2, "disagree": 0}, "on_each_pair's_order": {"agree": 1, "disagree": 0}}, "HSE06-D3(BJ) against r²SCAN+rVV10": {"on_each_member's_sign": {"agree": 2, "disagree": 0}, "on_each_pair's_order": {"agree": 1, "disagree": 0}, "mean_difference": -0.01, "mean_absolute_difference_as_percent_of_the_mean_size": 1.4, "mean_absolute_difference_in_changes_between_members_as_percent_of_their_mean_size": 20.7}, "rev-vdW-DF2 against r²SCAN+rVV10": {"on_each_member's_sign": {"agree": 2, "disagree": 0}, "on_each_pair's_order": {"agree": 1, "disagree": 0}, "mean_difference": -0.28, "mean_absolute_difference_as_percent_of_the_mean_size": 13.2, "mean_absolute_difference_in_changes_between_members_as_percent_of_their_mean_size": 69.0}, "RPBE against r²SCAN+rVV10": {"on_each_member's_sign": {"agree": 2, "disagree": 0}, "on_each_pair's_order": {"agree": 1, "disagree": 0}, "mean_difference": -0.275, "mean_absolute_difference_as_percent_of_the_mean_size": 12.9, "mean_absolute_difference_in_changes_between_members_as_percent_of_their_mean_size": 79.3}}}, {"quantity": "the largest rise on the whole way from the reactants to the products, any desorption included, in eV", "methods_and_checks": [{"for": ["at facing atoms of two dimer rows (Ge–Br and Ge–H)"], "about": "Plane-wave PAW DFT on slabs in the DFT code, with no zero-point terms. A learned potential proposed the structures, r²SCAN+rVV10 converged them, and any other method is a single point on those. This sort of step missed our check against measurements. Against 6 measured barriers to the desorption of H₂ from Si, Ge and diamond, and of HCl and HBr from Ge, with zero-point terms added and the lowest of our mechanisms for each, r²SCAN+rVV10 was off by 0.33 eV on average (15% of their mean size), and too high in 4. On the same structures the error was 0.34 eV (15%) in HSE06-D3(BJ), 0.43 eV (19%) in rev-vdW-DF2, 0.49 eV (21%) in RPBE. Of 8 differences over 0.3 eV between those cases, r²SCAN+rVV10 had the right sign in 8, and was off by 0.63 eV (39%) on average. Most of the references rest on desorption peaks with an assumed prefactor, and are uncertain by about 15%. The largest misses, on diamond, are each for one mechanism. RPBE has no dispersion term, so can put a state that dispersion binds, as it does a large adsorbed molecule, far too high. The methods' agreement is therefore also counted without it."}, {"for": ["at neighbouring atoms of two dimers in one row (Ge–Br and Ge–H)", "at the two atoms of one dimer (Ge–Br and Ge–H)"], "about": "Plane-wave PAW DFT on slabs in the DFT code, with no zero-point terms. A learned potential proposed the structures, r²SCAN+rVV10 converged them, and any other method is a single point on those. This sort of step missed our check against measurements. Against 6 measured barriers to the desorption of H₂ from Si, Ge and diamond, and of HCl and HBr from Ge, with zero-point terms added and the lowest of our mechanisms for each, r²SCAN+rVV10 was off by 0.33 eV on average (15% of their mean size), and too high in 4. On the same structures the error was 0.34 eV (15%) in HSE06-D3(BJ), 0.43 eV (19%) in rev-vdW-DF2, 0.49 eV (21%) in RPBE. Of 8 differences over 0.3 eV between those cases, r²SCAN+rVV10 had the right sign in 8, and was off by 0.63 eV (39%) on average. Most of the references rest on desorption peaks with an assumed prefactor, and are uncertain by about 15%. The largest misses, on diamond, are each for one mechanism. RPBE has no dispersion term, so can put a state that dispersion binds, as it does a large adsorbed molecule, far too high. The methods' agreement is therefore also counted without it. A value “on a cluster” is a hybrid's on the slab, corrected to the named method on a cluster that is cut from it, and so isn't independent of that hybrid's."}], "members": [{"member": "at facing atoms of two dimer rows (Ge–Br and Ge–H)", "note": "Its own record lists a doubt.", "r²SCAN+rVV10": 2.58, "HSE06-D3(BJ)": 2.65, "rev-vdW-DF2": 2.38, "RPBE": 2.11}, {"member": "at neighbouring atoms of two dimers in one row (Ge–Br and Ge–H)", "note": "No saddle was found.", "r²SCAN+rVV10": 2.55, "HSE06-D3(BJ)": 2.58, "rev-vdW-DF2": 2.1, "RPBE": 1.81, "ωB97M-V on a cluster": 2.65}, {"member": "at the two atoms of one dimer (Ge–Br and Ge–H)", "note": "Its own record lists a doubt.", "r²SCAN+rVV10": 2.3, "HSE06-D3(BJ)": 2.31, "rev-vdW-DF2": 1.89, "RPBE": 1.61, "ωB97M-V on a cluster": 2.35}], "agreement": {"margin": 0.03, "all methods but RPBE and ωB97M-V on a cluster": {"on_each_member's_sign": {"agree": 3, "disagree": 0}, "on_each_pair's_order": {"agree": 2, "disagree": 0, "too_close_to_tell": 1}}, "all methods": {"on_each_member's_sign": {"agree": 3, "disagree": 0}, "on_each_pair's_order": {"agree": 2, "disagree": 0, "too_close_to_tell": 1}}, "HSE06-D3(BJ) against r²SCAN+rVV10": {"on_each_member's_sign": {"agree": 3, "disagree": 0}, "on_each_pair's_order": {"agree": 2, "disagree": 0, "too_close_to_tell": 1}, "mean_difference": 0.0367, "mean_absolute_difference_as_percent_of_the_mean_size": 1.5, "mean_absolute_difference_in_changes_between_members_as_percent_of_their_mean_size": 21.4}, "rev-vdW-DF2 against r²SCAN+rVV10": {"on_each_member's_sign": {"agree": 3, "disagree": 0}, "on_each_pair's_order": {"agree": 2, "disagree": 0, "too_close_to_tell": 1}, "mean_difference": -0.353, "mean_absolute_difference_as_percent_of_the_mean_size": 14.3, "mean_absolute_difference_in_changes_between_members_as_percent_of_their_mean_size": 89.3}, "RPBE against r²SCAN+rVV10": {"on_each_member's_sign": {"agree": 3, "disagree": 0}, "on_each_pair's_order": {"agree": 2, "disagree": 0, "too_close_to_tell": 1}, "mean_difference": -0.633, "mean_absolute_difference_as_percent_of_the_mean_size": 25.6, "mean_absolute_difference_in_changes_between_members_as_percent_of_their_mean_size": 96.4}, "ωB97M-V on a cluster against r²SCAN+rVV10": {"on_each_member's_sign": {"agree": 2, "disagree": 0}, "on_each_pair's_order": {"agree": 1, "disagree": 0}, "mean_difference": 0.075, "mean_absolute_difference_as_percent_of_the_mean_size": 3.1, "mean_absolute_difference_in_changes_between_members_as_percent_of_their_mean_size": 20.0}}}, {"quantity": "the reaction energy, in eV", "methods_and_checks": [{"for": ["at facing atoms of two dimer rows (Ge–Br and Ge–H)"], "about": "Plane-wave PAW DFT on slabs in the DFT code, with no zero-point terms. A learned potential proposed the structures, r²SCAN+rVV10 converged them, and any other method is a single point on those. This sort of step missed our check against measurements. Against 6 measured barriers to the desorption of H₂ from Si, Ge and diamond, and of HCl and HBr from Ge, with zero-point terms added and the lowest of our mechanisms for each, r²SCAN+rVV10 was off by 0.33 eV on average (15% of their mean size), and too high in 4. On the same structures the error was 0.34 eV (15%) in HSE06-D3(BJ), 0.43 eV (19%) in rev-vdW-DF2, 0.49 eV (21%) in RPBE. Of 8 differences over 0.3 eV between those cases, r²SCAN+rVV10 had the right sign in 8, and was off by 0.63 eV (39%) on average. Most of the references rest on desorption peaks with an assumed prefactor, and are uncertain by about 15%. The largest misses, on diamond, are each for one mechanism. RPBE has no dispersion term, so can put a state that dispersion binds, as it does a large adsorbed molecule, far too high. The methods' agreement is therefore also counted without it."}, {"for": ["at neighbouring atoms of two dimers in one row (Ge–Br and Ge–H)", "at the two atoms of one dimer (Ge–Br and Ge–H)"], "about": "Plane-wave PAW DFT on slabs in the DFT code, with no zero-point terms. A learned potential proposed the structures, r²SCAN+rVV10 converged them, and any other method is a single point on those. This sort of step missed our check against measurements. Against 6 measured barriers to the desorption of H₂ from Si, Ge and diamond, and of HCl and HBr from Ge, with zero-point terms added and the lowest of our mechanisms for each, r²SCAN+rVV10 was off by 0.33 eV on average (15% of their mean size), and too high in 4. On the same structures the error was 0.34 eV (15%) in HSE06-D3(BJ), 0.43 eV (19%) in rev-vdW-DF2, 0.49 eV (21%) in RPBE. Of 8 differences over 0.3 eV between those cases, r²SCAN+rVV10 had the right sign in 8, and was off by 0.63 eV (39%) on average. Most of the references rest on desorption peaks with an assumed prefactor, and are uncertain by about 15%. The largest misses, on diamond, are each for one mechanism. RPBE has no dispersion term, so can put a state that dispersion binds, as it does a large adsorbed molecule, far too high. The methods' agreement is therefore also counted without it. A value “on a cluster” is a hybrid's on the slab, corrected to the named method on a cluster that is cut from it, and so isn't independent of that hybrid's."}], "members": [{"member": "at facing atoms of two dimer rows (Ge–Br and Ge–H)", "note": "Its own record lists a doubt.", "r²SCAN+rVV10": 2.58, "HSE06-D3(BJ)": 2.65, "rev-vdW-DF2": 2.38, "RPBE": 2.06}, {"member": "at neighbouring atoms of two dimers in one row (Ge–Br and Ge–H)", "r²SCAN+rVV10": 2.55, "HSE06-D3(BJ)": 2.58, "rev-vdW-DF2": 2.1, "RPBE": 1.81, "ωB97M-V on a cluster": 2.65}, {"member": "at the two atoms of one dimer (Ge–Br and Ge–H)", "note": "Its own record lists a doubt.", "r²SCAN+rVV10": 2.3, "HSE06-D3(BJ)": 2.31, "rev-vdW-DF2": 1.89, "RPBE": 1.59, "ωB97M-V on a cluster": 2.35}], "agreement": {"margin": 0.03, "all methods but RPBE and ωB97M-V on a cluster": {"on_each_member's_sign": {"agree": 3, "disagree": 0}, "on_each_pair's_order": {"agree": 2, "disagree": 0, "too_close_to_tell": 1}}, "all methods": {"on_each_member's_sign": {"agree": 3, "disagree": 0}, "on_each_pair's_order": {"agree": 2, "disagree": 0, "too_close_to_tell": 1}}, "HSE06-D3(BJ) against r²SCAN+rVV10": {"on_each_member's_sign": {"agree": 3, "disagree": 0}, "on_each_pair's_order": {"agree": 2, "disagree": 0, "too_close_to_tell": 1}, "mean_difference": 0.0367, "mean_absolute_difference_as_percent_of_the_mean_size": 1.5, "mean_absolute_difference_in_changes_between_members_as_percent_of_their_mean_size": 21.4}, "rev-vdW-DF2 against r²SCAN+rVV10": {"on_each_member's_sign": {"agree": 3, "disagree": 0}, "on_each_pair's_order": {"agree": 2, "disagree": 0, "too_close_to_tell": 1}, "mean_difference": -0.353, "mean_absolute_difference_as_percent_of_the_mean_size": 14.3, "mean_absolute_difference_in_changes_between_members_as_percent_of_their_mean_size": 89.3}, "RPBE against r²SCAN+rVV10": {"on_each_member's_sign": {"agree": 3, "disagree": 0}, "on_each_pair's_order": {"agree": 2, "disagree": 0, "too_close_to_tell": 1}, "mean_difference": -0.657, "mean_absolute_difference_as_percent_of_the_mean_size": 26.5, "mean_absolute_difference_in_changes_between_members_as_percent_of_their_mean_size": 78.6}, "ωB97M-V on a cluster against r²SCAN+rVV10": {"on_each_member's_sign": {"agree": 2, "disagree": 0}, "on_each_pair's_order": {"agree": 1, "disagree": 0}, "mean_difference": 0.075, "mean_absolute_difference_as_percent_of_the_mean_size": 3.1, "mean_absolute_difference_in_changes_between_members_as_percent_of_their_mean_size": 20.0}}}]}